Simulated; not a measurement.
{"formula": "BaSrMg2Sn2", "space_group": "P-3m1", "property": "relaxed structure and formation energy", "method": {"name": "r²SCAN", "program": "dft", "known_error": "On alloys and other crystals with few anions or none in our tests, it missed measured formation enthalpies by 0.05 eV per atom and volumes by 1.5% on average. Its competing phases and elements may have used any of our builds. Put on one zero, their energies agreed within 0.13 meV per atom in nine of ten, but about one magnetic run in fifty ended in another state."}, "notes": ["A learned potential took the relaxation's first steps, and DFT finished it. No distortion of lower symmetry was looked for, except any that an order of spins or orbitals brings, so the crystal may be unstable against one.", "The values with spin–orbit coupling rest on a further run, with no atom moved. All the others leave it out.", "The hull is built from a list of measured and predicted phases of these elements, in the same method. Most of those were relaxed by a learned potential and then loosely by DFT, which in a few left the potential's cell as it was.", "The states at the Fermi level are averaged over about 0.1 eV.", "Our list of phases has no other structure of this formula, so none was compared.", "r²SCAN puts grey tin, the reference for Sn, about 0.1 eV per atom too far below white tin, the metal (against the real difference in Mehl et al., arXiv:2010.07168). So a metal's formation energy can be about 0.1 eV too high for each Sn atom, as our fit to measured intermetallics also finds, with a wide scatter. That changes its energy above the hull only where elemental Sn is a competing phase."], "structure": {"cell": {"a": 5.012, "c": 8.874}, "sites": [["Ba", "1a", 0, 0, 0], ["Sr", "1b", 0, 0, 0.5], ["Mg", "2d", "1/3", "2/3", 0.2898], ["Sn", "2d", "1/3", "2/3", 0.7314]], "relaxed_in": "r²SCAN", "before_relaxation": {"source": "a calculated one from the Alexandria database", "space_group": "P-3m1", "cell": {"a": 5.069, "c": 8.643}, "sites": [["Ba", "1a", 0, 0, 0], ["Sr", "1b", 0, 0, 0.5], ["Mg", "2d", "1/3", "2/3", 0.2941], ["Sn", "2d", "1/3", "2/3", 0.7294]]}}, "values": {"formation_energy_eV_per_atom": -0.626, "energy_above_hull_meV_per_atom": 57, "cohesive_energy_eV_per_atom": 2.92, "band_gap_eV": 0.0, "states_at_fermi_level_per_eV_per_atom": 0.1, "unenhanced_sommerfeld_coefficient_mJ_per_K2_per_mol_of_atoms": 0.23, "density_g_per_cm3": 4.39, "volume_Å3_per_atom": 32.18, "magnetic_order": "none", "formation_energy_with_spin_orbit_eV_per_atom": -0.628, "band_gap_with_spin_orbit_eV": 0.0, "states_at_fermi_level_with_spin_orbit_per_eV_per_atom": 0.1, "dimensions_of_bonding": 3, "is_polar": false, "nearest_neighbours_Å": {"Mg–Sn": 2.9, "Sr–Mg": 3.44, "Ba–Sn": 3.75}, "neighbours": {"Ba": "6 Sn at 3.75 Å and 6 Mg at 3.87 Å", "Sr": "6 Mg at 3.44 Å and 6 Sn at 3.55 Å", "Mg": "3 Sn at 2.90 Å, 3 Sr at 3.44 Å and 3 Ba at 3.87 Å", "Sn": "3 Mg at 2.90 Å, 3 Sr at 3.55 Å and 3 Ba at 3.75 Å"}, "lowest_mixture_of_other_formulas": [{"formula": "BaMgSn", "space_group": "P4/nmm", "share_of_atoms": 0.5, "formation_energy_eV_per_atom": -0.699}, {"formula": "SrMgSn", "space_group": "Pnma", "share_of_atoms": 0.5, "formation_energy_eV_per_atom": -0.667, "structure_is_from": "the Materials Project"}], "energy_above_that_mixture_meV_per_atom": 57}, "notes_on_the_results": {"notes": ["The formation energy is relative to bcc Ba, fcc Sr (ferromagnetic in r²SCAN, unlike the real metal; the moments lower that metal by about 8 meV per Sr atom), hcp Mg and grey Sn.", "No moments survive from a start with parallel spins.", "It has no gap, as the valence and conduction bands overlap, by at least 0.55 eV.", "With spin–orbit coupling it has no gap, as the valence and conduction bands overlap by at least 0.60 eV. Without it there is none, as they overlap by at least 0.55 eV. The two overlaps come from different k-points, so a change in them needn't all be the coupling's."]}, "run_times": {"relaxation_and_ground_state": ["The learned potential PET-MAD, first guess at the structure, which DFT may not use (6 atoms): 13 s on 4 vCPUs (AMD EPYC).", "r²SCAN single point, 4 runs (6 atoms): from 7 s (196 k-points, light settings) to 13 s (576 k-points) on 4 vCPUs (AMD EPYC), summing to 44 s.", "r²SCAN relaxation (6 atoms, 243 k-points, 7 steps): 23 s on 4 vCPUs (AMD EPYC).", "r²SCAN single point with band energies, 2 runs (6 atoms, 288 k-points): 10 s (bands at 173 k-points) and 10 s (bands at 429 k-points) on 16 vCPUs (AMD EPYC).", "r²SCAN single point with band energies (6 atoms, 288 k-points, bands at 21 k-points): 10 s on 4 vCPUs (AMD EPYC).", "r²SCAN single point with density of states (6 atoms, 144 k-points, 1,152-point k-mesh for the density of states): 14 s on 4 vCPUs (AMD EPYC).", "r²SCAN+SOC single point with density of states (6 atoms, 144 k-points, 1,152-point k-mesh for the density of states): 20 s on 16 vCPUs (AMD EPYC).", "r²SCAN+SOC single point with band energies (6 atoms, 144 k-points, bands at 10 k-points): 9 s on 16 vCPUs (AMD EPYC).", "Together these used 20 vCPU-minutes."]}}